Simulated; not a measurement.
{"molecule": "PdCp(allyl)", "what": "How (allyl)(cyclopentadienyl)palladium ionises, takes up an electron and breaks into ions, in the gas", "formula": "C8H10Pd", "ligands": {"Cp": "cyclopentadienyl", "allyl": "allyl"}, "about": "Each species is calculated as one molecule in vacuum, in its lowest form found. Molecules are chosen to fill series, and some have never been made.", "series": ["The ions of MCp(allyl), in the gas", "The ions of Pd(allyl)X, in the gas", "The ions of PdCpX, in the gas", "The ions of PdCp₂₋ₙ(allyl)ₙ, in the gas", "Ions by the loss of Cp from MCp(allyl), in the gas", "Ions by the loss of X from Pd(allyl)X, in the gas", "Ions by the loss of Cp from PdCpX, in the gas", "Ions by the loss of allyl from MCp(allyl), in the gas", "Ions by the loss of allyl from Pd(allyl)X, in the gas", "Ions by the loss of X from PdCpX, in the gas"], "method": {"program": "PySCF 2.15.1, with density fitting. Our own code converges most of its orbitals, by direct minimisation, moves the atoms, and does some of its sums in a faster order.", "structures": "Relaxed in ωB97X-D3(BJ) and def2-TZVP (def2-SVP on C and H past 12 atoms), with core potentials beyond Kr, and with diffuse s and p functions for an anion. Differences of its forces gave the harmonic vibrations. Hirshfeld's charges and spins rest on spherical, spin-restricted Hartree–Fock atoms in their ground configurations, with fractional fillings.", "search": "A neutral's shapes, conformers and spins were searched with the learned potential OrbMol-v2, and then with DFT. Each ion was relaxed in its likely spins, first in def2-SVP, from the neutral's structure, from forms that the potential proposed and, with up to 8 atoms, from stretched and bent ones. It's the lowest form that any start reached, even if its bonds changed. Other isomers weren't searched for, and may lie lower.", "energies": "Differences of single points on those structures, with all electrons and scalar relativity (X2C), in x2c-TZVPPall with diffuse s, p and d functions (on H, x2c-TZVPall with a diffuse s). Each electronic state is the lowest found in ωB97X-D3(BJ), and the other methods start from it. Open shells are unrestricted, and so is a singlet where that was found to lower it. The main method is ωB97M-V, whose VV10 term is added after convergence, and B2GP-PLYP is a double hybrid. Each species has the spin that is lowest in ωB97M-V, unless all three other functionals put another lower. PBE0, and r²SCAN more so, tend to spread a hole or an extra electron too widely, which makes such ions too stable. An anion counts only if it holds its electron, in ωB97M-V and at its own structure, since the energy of one that doesn't depends on the basis.", "CCSD(T)": "On BHandHLYP's determinant of the same state, in x2c-QZVPPall with diffuse s to f functions (on H, x2c-TZVPPall with diffuse s and p). The empty orbitals are cut to the natural ones with fillings over about 10⁻⁴, and MP2 adds the rest. The valence is correlated, with the outer core of groups 1 to 12 and the filled d shell of groups 13 and 14. It isn't extrapolated to a complete basis.", "shared_terms": "Every method's value includes the same spin–orbit shift, from two-component X2C with Boettger's screening, in a split-valence basis, with 30% exact and 70% non-collinear Slater exchange, whose spin part is scaled where a transition metal's spin would otherwise change. In tests that scaling itself lowered a state by up to 0.14 eV (2% of an ionisation energy), and which states had it isn't recorded. The shift can also miss much of a degenerate level's lowering, which matters most in small radicals of heavy metals. Adiabatic values and thresholds are for 0 K, with the same unscaled zero-point energies. Vertical ones have none. An affinity is positive where the anion lies below the neutral.", "neutrals_whose_search_was_refined_in_PBE0-D3(BJ)_in_dft": ["PdCp(allyl)", "Pd(allyl)", "Cp", "PdCp", "allyl"]}, "checks_against_measurements": ["On 24 measured vertical ionisation energies of transition metals' compounds (d⁰ and d¹⁰ halides and oxides, metallocenes and two carbonyls), ωB97M-V is off by a mean of 0.22 eV (2.3%), which passes the limit of 5% that was set beforehand, as do its trends. It had no case like this one, so this counts as unchecked.", "On 23 measured adiabatic ionisation energies of transition metals' compounds (small oxides, carbonyls, Cp compounds and three monofluorides), ωB97M-V is off by a mean of 0.22 eV (2.9%), which passes the limit of 5% that was set beforehand, as do its trends. It had no case like this one, so this counts as unchecked.", "On 36 measured adiabatic electron affinities of transition metals' compounds (mostly oxides and carbonyls, with only two halides), ωB97M-V is off by a mean of 0.20 eV (9.8%), which passes the limit of 12% that was set beforehand, as do its trends. It had no case like this one, so this counts as unchecked.", "On 14 measured vertical detachment energies (two thirds of them of metal halides' closed-shell anions), ωB97M-V is off by a mean of 0.13 eV (2.7%), but that is too few to judge. It gave no value for 1 more. Its mean signed error is -2.0%, and its largest is 0.22 eV. Its differences between related molecules are 17% off, and 5 of the 5 that are clearly not zero have the right sign. The other methods' mean errors are PBE0-D3(BJ) 11.1% on 14, r²SCAN-D4 15.0% on 14, B2GP-PLYP-D3(BJ) 5.4% on 14, CCSD(T) 1.2% on 14.", "On 16 measured thresholds of dissociative ionisation (of halomethanes, three hydrides and three carbonyls), ωB97M-V is off by a mean of 0.25 eV (2.1%), which passes the limit of 3% that was set beforehand, as do its trends. It had no case like this one, so this counts as unchecked.", "Vertical affinities and the other thresholds have no check of their own."], "check_of_the_search": "120 of these molecules, of up to 25 atoms, were drawn at random and calculated again from other starts, with twice the search. Of 63 main-group ones, 59 kept their ionisation energies and adiabatic affinity within 0.05 eV (about 0.5% of an ionisation energy), and in 1 a value changed by over 0.2 eV or only one search found the ion. Of 57 with a transition metal, 54 kept their ionisation energies and adiabatic affinity within 0.05 eV (about 0.5% of an ionisation energy), and in none a value changed by over 0.2 eV or only one search found the ion.", "check_in_a_second_code": "Psi4 1.11 repeated ωB97M-V's single points for 56 small molecules drawn at random, from its own first guess and with no search for the electronic state. Of 99 adiabatic ionisation energies and affinities, 88 agree within 0.02 eV (about 0.2% of an ionisation energy, or 1% of an affinity), and 9 differ by over 0.1 eV. In 8 of those Psi4's total energies are the higher, as they would be if it stopped in a higher state. The median difference is 0.3 meV. ", "doubts": ["Some of these results are doubtful; see the notes after them."], "ionisation": {"vertical_ionisation_energy": {"eV": {"ωB97M-V": 7.17, "PBE0-D3(BJ)": 7.06, "r²SCAN-D4": 6.97, "B2GP-PLYP-D3(BJ)": 7.11, "CCSD(T)": 7.24}, "agreement": "They agree on its sign, and span 0.27 eV (4% of ωB97M-V's).", "of_which_eV": {"spin–orbit": 0.0}}, "adiabatic_ionisation_energy": {"eV": {"ωB97M-V": 6.9, "PBE0-D3(BJ)": 6.81, "r²SCAN-D4": 6.75, "B2GP-PLYP-D3(BJ)": 6.86, "CCSD(T)": 6.98}, "agreement": "They agree on its sign, and span 0.23 eV (3% of ωB97M-V's).", "of_which_eV": {"zero-point": 0.01, "spin–orbit": 0.0}}, "the_ion's_relaxation_from_the_neutral's_structure_in_ωB97M-V_eV": -0.27, "the_orbital_that_is_emptied_in_ωB97M-V": {"percent_on": {"C 2p": 74, "Pd 4d": 23}, "rms_radius_Å": 2.0, "without_that_electron_it_is_a": "doublet"}}, "attachment": {"adiabatic_electron_affinity": {"the_ion_is": "rearranged", "eV": {"ωB97M-V": 0.5, "PBE0-D3(BJ)": 0.47, "r²SCAN-D4": 0.5, "B2GP-PLYP-D3(BJ)": 0.24, "CCSD(T)": 0.32}, "agreement": "They agree on its sign, and span 0.26 eV (52% of ωB97M-V's).", "of_which_eV": {"zero-point": 0.14, "spin–orbit": 0.0}}, "anion's_vertical_detachment_energy": {"the_ion_is": "rearranged", "eV": {"ωB97M-V": 1.43, "PBE0-D3(BJ)": 1.27, "r²SCAN-D4": 1.19, "B2GP-PLYP-D3(BJ)": 1.03, "CCSD(T)": 1.22}, "agreement": "They agree on its sign, and span 0.40 eV (28% of ωB97M-V's).", "of_which_eV": {"spin–orbit": 0.0}}, "the_extra_electron's_orbital_in_the_relaxed_anion_in_ωB97M-V": {"percent_on": {"C 2p": 64, "Pd 4d": 33}, "rms_radius_Å": 2.4, "without_that_electron_it_is_a": "singlet"}, "notes": ["At the neutral's structure, PdCp(allyl)⁻ isn't bound in these calculations, so no vertical affinity is given.", "PdCp(allyl)⁻ has 1 stretched or broken Pd–C bond (3.14 Å).", "A spectrum is unlikely to show the adiabatic value, since that form is so unlike the neutral, and a barrier may lie between them."]}, "breaking": {"a_threshold_is": "The least energy that an electron has to bring, for two parts at rest in their lowest forms. An ion can appear later than that, since no barrier or rate of breaking is calculated, and attachment happens only at the molecule's resonances, which aren't calculated either. A negative threshold means that the step gives out energy. To break a bond into neutrals or an ion pair, an electron usually has to excite the molecule first, which can take several eV more than the energy given. Only the breaks that are listed were calculated, and another, such as one within a ligand or the loss of H2 or HX, may need less.", "breaks": [{"parts": [{"species": "Pd(allyl)", "name": "(allyl)palladium", "spins": {"Pd(allyl)": "doublet", "Pd(allyl)⁺": "singlet", "Pd(allyl)⁻": "singlet"}, "in_ωB97M-V_eV": {"adiabatic ionisation energy": 6.33, "adiabatic electron affinity, to Pd(allyl)⁻ (rearranged)": 0.8}, "notes": ["Pd(allyl)⁻ has 1 stretched or broken Pd–C bond (3.87 Å).", "In the search's def2-SVP, the lowest form with the neutral's bonds is a singlet 0.5 eV higher, which may not be a minimum."]}, {"species": "Cp", "name": "cyclopentadienyl radical", "spins": {"Cp": "doublet", "Cp⁺": "triplet", "Cp⁻": "singlet"}, "in_ωB97M-V_eV": {"adiabatic ionisation energy": 8.32, "adiabatic electron affinity": 1.78}}], "thresholds": [{"bond dissociation energy at 0 K": "PdCp(allyl) → Pd(allyl) + Cp", "eV": {"ωB97M-V": 3.05, "PBE0-D3(BJ)": 3.11, "r²SCAN-D4": 3.25, "B2GP-PLYP-D3(BJ)": 3.47, "CCSD(T)": 3.53}, "agreement": "They agree on its sign, and span 0.48 eV (16% of ωB97M-V's).", "of_which_eV": {"zero-point": -0.22, "spin–orbit": 0.01}}, {"dissociative ionisation": "e⁻ + PdCp(allyl) → Pd(allyl)⁺ + Cp + 2 e⁻", "eV": {"ωB97M-V": 9.37, "PBE0-D3(BJ)": 9.46, "r²SCAN-D4": 9.6, "B2GP-PLYP-D3(BJ)": 9.69, "CCSD(T)": 9.76}, "agreement": "They agree on its sign, and span 0.39 eV (4% of ωB97M-V's).", "of_which_eV": {"zero-point": -0.15, "spin–orbit": 0.01}, "dissociation_energy_of_PdCp(allyl)⁺_into_these_in_ωB97M-V_eV": 2.47}, {"dissociative ionisation": "e⁻ + PdCp(allyl) → Pd(allyl) + Cp⁺ + 2 e⁻", "eV": {"ωB97M-V": 11.36, "PBE0-D3(BJ)": 11.35, "r²SCAN-D4": 11.44, "B2GP-PLYP-D3(BJ)": 11.65, "CCSD(T)": 11.92}, "agreement": "They agree on its sign, and span 0.57 eV (5% of ωB97M-V's).", "of_which_eV": {"zero-point": -0.14, "spin–orbit": 0.01}, "dissociation_energy_of_PdCp(allyl)⁺_into_these_in_ωB97M-V_eV": 4.46}, {"dissociative attachment": "e⁻ + PdCp(allyl) → Pd(allyl)⁻ (rearranged) + Cp", "eV": {"ωB97M-V": 2.25, "PBE0-D3(BJ)": 2.2, "r²SCAN-D4": 2.26, "B2GP-PLYP-D3(BJ)": 2.41, "CCSD(T)": 2.44}, "agreement": "They agree on its sign, and span 0.24 eV (11% of ωB97M-V's).", "of_which_eV": {"zero-point": -0.25, "spin–orbit": 0.01}, "dissociation_energy_of_PdCp(allyl)⁻_into_these_in_ωB97M-V_eV": 2.75}, {"dissociative attachment": "e⁻ + PdCp(allyl) → Pd(allyl) + Cp⁻", "eV": {"ωB97M-V": 1.26, "PBE0-D3(BJ)": 1.38, "r²SCAN-D4": 1.56, "B2GP-PLYP-D3(BJ)": 1.63, "CCSD(T)": 1.71}, "agreement": "They agree on its sign, and span 0.45 eV (36% of ωB97M-V's).", "of_which_eV": {"zero-point": -0.22, "spin–orbit": 0.01}, "dissociation_energy_of_PdCp(allyl)⁻_into_these_in_ωB97M-V_eV": 1.76}, {"ion pair": "e⁻ + PdCp(allyl) → Pd(allyl)⁺ + Cp⁻ + e⁻", "eV": {"ωB97M-V": 7.59, "PBE0-D3(BJ)": 7.73, "r²SCAN-D4": 7.91, "B2GP-PLYP-D3(BJ)": 7.86, "CCSD(T)": 7.95}, "agreement": "They agree on its sign, and span 0.36 eV (5% of ωB97M-V's).", "of_which_eV": {"zero-point": -0.15, "spin–orbit": 0.01}}]}, {"parts": [{"species": "PdCp", "name": "(cyclopentadienyl)palladium", "spins": {"PdCp": "doublet", "PdCp⁺": "triplet", "PdCp⁻": "singlet"}, "in_ωB97M-V_eV": {"adiabatic ionisation energy": 6.98, "adiabatic electron affinity, to PdCp⁻ (rearranged)": 1.21}, "notes": ["PdCp⁻ has 2 stretched or broken Pd–C bonds (3.37 Å).", "In the search's def2-SVP, the lowest form with the neutral's bonds is a singlet 0.2 eV higher, which may not be a minimum."]}, {"species": "allyl", "name": "allyl radical", "spins": {"allyl": "doublet", "allyl⁺": "singlet", "allyl⁻": "singlet"}, "in_ωB97M-V_eV": {"adiabatic ionisation energy": 8.01, "adiabatic electron affinity": 0.49}}], "thresholds": [{"bond dissociation energy at 0 K": "PdCp(allyl) → PdCp + allyl", "eV": {"ωB97M-V": 2.79, "PBE0-D3(BJ)": 2.93, "r²SCAN-D4": 3.1, "B2GP-PLYP-D3(BJ)": 3.35, "CCSD(T)": 3.31}, "agreement": "They agree on its sign, and span 0.56 eV (20% of ωB97M-V's).", "of_which_eV": {"zero-point": -0.22, "spin–orbit": -0.02}}, {"dissociative ionisation": "e⁻ + PdCp(allyl) → PdCp⁺ + allyl + 2 e⁻", "eV": {"ωB97M-V": 9.77, "PBE0-D3(BJ)": 9.75, "r²SCAN-D4": 9.81, "B2GP-PLYP-D3(BJ)": 10.11, "CCSD(T)": 10.24}, "agreement": "They agree on its sign, and span 0.49 eV (5% of ωB97M-V's).", "of_which_eV": {"zero-point": -0.14, "spin–orbit": -0.01}, "dissociation_energy_of_PdCp(allyl)⁺_into_these_in_ωB97M-V_eV": 2.87}, {"dissociative ionisation": "e⁻ + PdCp(allyl) → PdCp + allyl⁺ + 2 e⁻", "eV": {"ωB97M-V": 10.8, "PBE0-D3(BJ)": 11.11, "r²SCAN-D4": 11.41, "B2GP-PLYP-D3(BJ)": 11.32, "CCSD(T)": 11.4}, "agreement": "They agree on its sign, and span 0.61 eV (6% of ωB97M-V's).", "of_which_eV": {"zero-point": -0.16, "spin–orbit": -0.02}, "dissociation_energy_of_PdCp(allyl)⁺_into_these_in_ωB97M-V_eV": 3.89}, {"dissociative attachment": "e⁻ + PdCp(allyl) → PdCp⁻ (rearranged) + allyl", "eV": {"ωB97M-V": 1.58, "PBE0-D3(BJ)": 1.64, "r²SCAN-D4": 1.74, "B2GP-PLYP-D3(BJ)": 1.84, "CCSD(T)": 1.93}, "agreement": "They agree on its sign, and span 0.35 eV (22% of ωB97M-V's).", "of_which_eV": {"zero-point": -0.23, "spin–orbit": 0.01}, "dissociation_energy_of_PdCp(allyl)⁻_into_these_in_ωB97M-V_eV": 2.07}, {"dissociative attachment": "e⁻ + PdCp(allyl) → PdCp + allyl⁻", "eV": {"ωB97M-V": 2.3, "PBE0-D3(BJ)": 2.53, "r²SCAN-D4": 2.76, "B2GP-PLYP-D3(BJ)": 2.89, "CCSD(T)": 2.83}, "agreement": "They agree on its sign, and span 0.59 eV (26% of ωB97M-V's).", "of_which_eV": {"zero-point": -0.3, "spin–orbit": -0.02}, "dissociation_energy_of_PdCp(allyl)⁻_into_these_in_ωB97M-V_eV": 2.8}, {"ion pair": "e⁻ + PdCp(allyl) → PdCp⁺ + allyl⁻ + e⁻", "eV": {"ωB97M-V": 9.28, "PBE0-D3(BJ)": 9.35, "r²SCAN-D4": 9.48, "B2GP-PLYP-D3(BJ)": 9.64, "CCSD(T)": 9.77}, "agreement": "They agree on its sign, and span 0.49 eV (5% of ωB97M-V's).", "of_which_eV": {"zero-point": -0.22, "spin–orbit": -0.01}}]}], "notes": ["In ωB97M-V the lowest dissociative ionisation here is e⁻ + PdCp(allyl) → Pd(allyl)⁺ + Cp + 2 e⁻, at 9.37 eV. It's the lowest in the other methods too.", "In ωB97M-V the lowest dissociative attachment here is e⁻ + PdCp(allyl) → Pd(allyl) + Cp⁻, at 1.26 eV. It's the lowest in the other methods too."]}, "structures": [{"species": "PdCp(allyl)", "spin": "singlet", "in_ωB97X-D3(BJ)": {"parts": [{"part": "Pd", "count": 1, "Hirshfeld_charge_e": 0.6}, {"part": "Cp", "count": 1, "distances_Å": {"Pd–C": [2.276, 2.276, 2.292, 2.431, 2.432]}, "Hirshfeld_charge_e": -0.39}, {"part": "allyl", "count": 1, "distances_Å": {"Pd–C": [2.076, 2.113, 2.113]}, "Hirshfeld_charge_e": -0.22}], "angles_degrees": {"Cp–Pd–allyl": [174]}, "zero_point_energy_eV": 4.233, "atoms_Å": "Pd 0.000 0.000 0.000; C -2.081 -0.310 -0.868; C -1.772 -1.627 -0.355; C -0.647 -2.100 -1.039; C -0.244 -1.083 -1.987; C -1.201 -0.030 -1.952; H -2.933 0.300 -0.565; H -2.304 -2.134 0.450; H -0.134 -3.047 -0.870; H 0.574 -1.177 -2.701; H -1.221 0.851 -2.593; C 1.999 0.515 0.453; C 1.194 0.500 1.623; C 0.053 1.345 1.629; H 2.179 1.459 -0.071; H 2.776 -0.245 0.334; H 1.304 -0.297 2.367; H 0.112 2.342 1.179; H -0.686 1.232 2.427"}}, {"species": "PdCp(allyl)⁺", "spin": "doublet", "⟨S²⟩_in_ωB97M-V": 0.76, "spins_relaxed": ["doublet", "quartet"], "starts_relaxed": {"by the learned potential": 30, "by DFT": 3}, "in_ωB97X-D3(BJ)": {"parts": [{"part": "Pd", "count": 1, "Hirshfeld_charge_e": 0.71, "Hirshfeld_spin": 0.34}, {"part": "Cp", "count": 1, "distances_Å": {"Pd–C": [2.267, 2.273, 2.287, 2.292, 2.294]}, "Hirshfeld_charge_e": 0.16, "Hirshfeld_spin": 0.61}, {"part": "allyl", "count": 1, "distances_Å": {"Pd–C": [2.139, 2.14, 2.165]}, "Hirshfeld_charge_e": 0.13, "Hirshfeld_spin": 0.04}], "angles_degrees": {"Cp–Pd–allyl": [168]}, "zero_point_energy_eV": 4.238, "atoms_Å": "Pd 0.000 0.000 0.000; C -2.098 -0.358 -0.799; C -1.664 -1.567 -0.197; C -0.499 -2.035 -0.918; C -0.230 -1.115 -1.960; C -1.246 -0.098 -1.922; H -2.967 0.231 -0.505; H -2.120 -2.058 0.664; H 0.066 -2.940 -0.695; H 0.564 -1.197 -2.702; H -1.329 0.749 -2.605; C 2.019 0.374 0.599; C 1.204 0.407 1.752; C 0.083 1.264 1.724; H 2.191 1.295 0.027; H 2.767 -0.414 0.477; H 1.262 -0.400 2.490; H 0.149 2.233 1.210; H -0.695 1.179 2.487"}}, {"species": "PdCp(allyl)⁻", "spin": "doublet", "⟨S²⟩_in_ωB97M-V": 0.76, "starts_relaxed": {"by the learned potential": 26, "by DFT": 2}, "in_ωB97X-D3(BJ)": {"parts": [{"part": "Pd", "count": 1, "Hirshfeld_charge_e": 0.49, "Hirshfeld_spin": 0.5}, {"part": "Cp", "count": 1, "distances_Å": {"Pd–C": [2.324, 2.43, 2.796, 2.939, 3.137]}, "Hirshfeld_charge_e": -0.85, "Hirshfeld_spin": 0.14}, {"part": "allyl", "count": 1, "distances_Å": {"Pd–C": [2.128, 2.231, 2.409]}, "Hirshfeld_charge_e": -0.64, "Hirshfeld_spin": 0.36}], "angles_degrees": {"Cp–Pd–allyl": [166]}, "zero_point_energy_eV": 4.092, "atoms_Å": "Pd 0.000 0.000 0.000; C -2.529 -0.991 -0.664; C -2.034 -2.313 -0.595; C -0.896 -2.407 -1.429; C -0.677 -1.137 -2.037; C -1.701 -0.249 -1.564; H -3.393 -0.594 -0.125; H -2.425 -3.109 0.046; H -0.265 -3.291 -1.562; H 0.060 -0.913 -2.812; H -1.907 0.754 -1.945; C 2.033 0.223 0.893; C 0.996 0.675 1.755; C 0.215 1.833 1.549; H 2.564 0.936 0.250; H 2.588 -0.682 1.160; H 0.720 0.027 2.599; H 0.559 2.635 0.887; H -0.613 2.063 2.225"}}], "notes_on_the_results": {"doubts": ["ωB97M-V is 0.60 eV from CCSD(T) for e⁻ + PdCp(allyl) → PdCp + allyl⁺ + 2 e⁻ (and over 0.35 eV for 10 more thresholds), so the main value is unsure.", "PdCp keeps 1 imaginary mode, of up to 122i cm⁻¹, which pushing the atoms that way didn't remove."]}, "run_times": ["ωB97X-D3(BJ) relaxations of a neutral species, with its vibrations, and its single points in four functionals and with spin–orbit coupling, and its ions at that structure, its Hartree–Fock orbitals and its dipole in small fields, in PySCF, 2 runs (11 to 19 atoms): 942 to 1,752 s each on 8 vCPUs (AMD EPYC).", "CCSD(T) in a quadruple-zeta basis, in PySCF, 5 runs (19 atoms): 961 to 13,922 s each on 60 vCPUs (Intel Xeon).", "search over the ions' shapes, conformers and spins, with the learned potential OrbMol-v2, 5 runs (8 to 19 atoms): 28 to 171 s each on 4 vCPUs (AMD EPYC).", "ωB97X-D3(BJ) relaxations of a cation, with its vibrations, and its single points in four functionals and with spin–orbit coupling, in PySCF, 2 runs (11 to 19 atoms): 1,054 to 1,172 s each on 8 vCPUs (AMD EPYC).", "ωB97X-D3(BJ) relaxations of an anion, with its vibrations, and its single points in four functionals and with spin–orbit coupling, in PySCF, 2 runs (11 to 19 atoms): 1,381 to 1,539 s each on 8 vCPUs (AMD EPYC).", "ωB97X-D3(BJ) relaxations of a neutral species, with its vibrations, and its single points in four functionals and with spin–orbit coupling, and its ions at that structure, its Hartree–Fock orbitals and its dipole in small fields, in PySCF, 3 runs (8 to 10 atoms): 275 to 984 s each on 4 vCPUs (AMD EPYC).", "CCSD(T) in a quadruple-zeta basis, in PySCF, 12 runs (9 to 11 atoms): 86 to 2,999 s each on 16 vCPUs (AMD EPYC, Intel Xeon).", "ωB97X-D3(BJ) relaxations of a cation, with its vibrations, and its single points in four functionals and with spin–orbit coupling, in PySCF, 3 runs (8 to 10 atoms): 130 to 537 s each on 4 vCPUs (AMD EPYC).", "ωB97X-D3(BJ) relaxations of an anion, with its vibrations, and its single points in four functionals and with spin–orbit coupling, in PySCF, 3 runs (8 to 10 atoms): 205 to 1,003 s each on 4 vCPUs (AMD EPYC, Intel Xeon).", "CCSD(T) in a quadruple-zeta basis, in PySCF, 3 runs (10 atoms): 145 to 487 s each on 8 vCPUs (AMD EPYC, Intel Xeon).", "CCSD(T) in a quadruple-zeta basis, in PySCF, 3 runs (8 atoms): 22 to 119 s each on 4 vCPUs (AMD EPYC)."]}